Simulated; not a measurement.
{"formula": "BaRu4Sb12", "space_group": "Im-3", "property": "plasma frequency and Fermi velocity", "method": {"name": "r²SCAN", "program": "The DFT code and BoltzTraP2 26.3.1", "known_error": "In our tests on 28 metals, its plasma frequencies missed the measured ones by 13% in the median and were mostly too high, most of all in the magnets Fe and FeSn, at 1.7 and 2.6 times the measured."}, "notes": ["BoltzTraP2 interpolated the bands from 533 irreducible k-points. The sums over the Fermi surface are at 300 K, without spin–orbit coupling. The plasma frequency is Drude's, unscreened. All electrons are taken to have one mean free path λ, which isn't calculated. Correlations that make electrons heavier are left out."], "values": {"plasma_frequency_eV": 1.62, "rms_fermi_velocity_1e5_m_per_s": 2.84, "resistivity_times_mean_free_path_1e-16_ohm_m2": 59.1}, "structure": {"cell": {"a": 9.378}, "sites": [["Ba", "2a", 0, 0, 0], ["Ru", "8c", 0.25, 0.25, 0.25], ["Sb", "24g", 0, 0.1596, 0.3444]], "relaxed_in": "r²SCAN", "starting_structure": "a calculated one from the Materials Project"}, "ground_state": {"method": "r²SCAN", "program": "dft", "energy_above_hull_meV_per_atom": 0, "magnetic_order": "none"}, "notes_on_the_results": {"notes": ["The remaining notes are on the crystal's structure and ground state.", "The ground state's Fermi level lies about 1.1 eV below a gap of about 0.5 eV, with 2 holes between them for every 17 atoms."]}, "run_times": {"this_property": ["r²SCAN single point with band energies, 9 runs (17 atoms, 5×5×5 k-mesh): from 10 s (bands at 18 k-points) to 50 s (bands at 533 k-points) on 16 vCPUs (AMD EPYC), summing to 4.1 min.", "BoltzTraP2, band interpolation and Boltzmann transport, 5 runs (17 atoms): from 2 s (9 bands, 83 irreducible k-points) to 6 s (9 bands, 533 irreducible k-points) on 4 vCPUs (Intel Xeon), summing to 18 s.", "Together these used 67 vCPU-minutes."]}}